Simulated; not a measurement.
{"formula": "BaPdAs2", "space_group": "Cmcm", "property": "Bader charges", "method": {"name": "r²SCAN, with Bader's analysis of the density", "program": "our DFT code", "known_error": "In our tests on over 100 crystals, our DFT code's and VASP's mean charges of an element differed by 0.01 e in the median, and by about 0.3 e at most, in perchlorates, where our DFT code's match a calculation with all the electrons."}, "notes": ["Sites are numbered by element in the order of the structure's list, and are given only where an element's atoms differ by 0.05 e or more.", "A Bader charge is not an oxidation state: in a salt it's usually smaller, and in an alloy it also counts how the atoms share the space.", "Our own script averages the atoms' charges, and gives any maximum of the density on a bond between two like atoms of a non-metal or metalloid to those atoms.", "Electrons between the atoms, as in an electride, count as an atom's unless the density has a maximum there."], "structure": {"cell": {"a": 4.727, "b": 17.346, "c": 4.609}, "sites": [["Ba", "4c", 0, 0.1055, 0.25], ["Pd", "4c", 0, 0.3126, 0.25], ["As", "4c", 0, 0.4618, 0.25], ["As", "4c", 0, 0.7498, 0.25]], "relaxed_in": "r²SCAN", "starting_structure": "a calculated one from the Materials Project"}, "values": {"mean_charges_e": {"Ba": 1.32, "Pd": -0.33, "As": -0.49}, "charges_of_unlike_sites_e": {"As1": -0.69, "As2": -0.3}, "mean_basin_volumes_Å3": {"Ba": 25.8, "Pd": 19.8, "As": 24.5}}, "ground_state": {"method": "r²SCAN", "program": "our DFT code", "energy_above_hull_meV_per_atom": 0, "magnetic_order": "none"}, "run_times": {"this_property": ["Our DFT code, r²SCAN single point with Bader charges (8 atoms, 512 k-points): 18 s on 4 vCPUs (AMD EPYC)."]}}